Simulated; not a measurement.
{"material": "Ag(001) on TaSi₂(10−11) (C40 structure)", "family": "metal films on silicides and a germanide", "design": {"metal": "Ag(001)", "substrate": "TaSi2(10-11)"}, "interface": "Ag(001) on TaSi₂(10−11) (C40 structure)", "metal_structure": "fcc", "model": "A clean film on a clean face, at 0 K. It is strained to a common cell with at least six of its atoms to a layer, and never to a smaller one or a multiple of that, even where the two lattices match, so it usually meets the face at many different sites. The work of adhesion is the work to part them, or twice the metal's surface energy if that is less. The contact angle follows from it by the Young–Dupré equation.", "method": "r²SCAN+rVV10 with PAW at 450 eV, in the DFT code. The learned potential PET-MAD searched for the face's reconstruction and the film's placing, and DFT relaxed the lowest that it found, with the ceramic's lower half held and the film's outer layers rigid. There is no dipole correction. Each material's crystal and surface energy, and an insulator's band edges, were calculated once beforehand, and aren't among this design's timed runs.", "check_against_measurements": {"summary": "No measurement of wetting was found for these crystals, so the values are unchecked. On insulating oxides and halides, the same method's changes were 0.73 J/m² off, against 0.84 for predicting none.", "properties": {}}, "work_of_adhesion_J_per_m2": 2.21, "work_to_part_J_per_m2": 2.21, "work_to_part_before_sides_relax_J_per_m2": 2.41, "work_to_part_by_PET_MAD_J_per_m2": 1.82, "given_back_as_sides_relax_J_per_m2": {"film": 0.15, "ceramic": 0.05}, "contact_angle_degrees": 45, "metal_surface_energy_J_per_m2": 1.29, "ceramic_surface_energy_mean_of_both_faces_J_per_m2": 2.44, "first_layer_above_highest_ceramic_atom_angstrom": 1.64, "first_layer_to_nearest_ceramic_atom": {"Ag–Si": {"least_angstrom": 2.36, "mean_angstrom": 2.66, "film_atoms": 13, "film_atoms_near_the_least": 7, "near_means_within_angstrom": 0.35}, "Ag–Ta": {"least_angstrom": 2.7, "mean_angstrom": 3.08, "film_atoms": 13, "film_atoms_near_the_least": 7, "near_means_within_angstrom": 0.35}}, "in_the_top_angstrom_of_a_cell_of_the_bare_face": "2 Si and 1 Ta", "area_angstrom2": 110.8, "film_principal_strains": [0.0544, -0.0268], "angle_as_laid_between_film_shortest_in_plane_bond_and_face_shortest_repeat_degrees": 12.2, "k_mesh": [3, 3, 1], "crystals": ["TaSi₂ is indexed in P6422, with a = 4.767 Å, c = 6.556 Å, as DFT relaxed it. It started from the Crystallography Open Database's entry 1532207, which PET-MAD relaxed first."], "structure_relaxed_by_PET_MAD": {"cell_angstrom": [[-5.302, -9.112, 0.0], [9.507, -4.556, 0.0], [0.0, 0.0, 28.836]], "elements": ["Si", "Si", "Si", "Si", "Si", "Si", "Si", "Si", "Si", "Si", "Si", "Si", "Ta", "Ta", "Ta", "Ta", "Ta", "Ta", "Ta", "Ta", "Ta", "Si", "Si", "Si", "Si", "Si", "Si", "Si", "Si", "Si", "Si", "Si", "Si", "Si", "Si", "Si", "Si", "Si", "Si", "Ta", "Ta", "Ta", "Ta", "Ta", "Ta", "Ta", "Ta", "Ta", "Si", "Si", "Si", "Si", "Si", "Si", "Si", "Si", "Si", "Si", "Si", "Si", "Si", "Si", "Si", "Si", "Si", "Si", "Ta", "Ta", "Ta", "Ta", "Ta", "Ta", "Ta", "Ta", "Ta", "Si", "Si", "Si", "Si", "Si", "Si", "Ag", "Ag", "Ag", "Ag", "Ag", "Ag", "Ag", "Ag", "Ag", "Ag", "Ag", "Ag", "Ag", "Ag", "Ag", "Ag", "Ag", "Ag", "Ag", "Ag", "Ag", "Ag", "Ag", "Ag", "Ag", "Ag", "Ag", "Ag", "Ag", "Ag", "Ag", "Ag", "Ag", "Ag", "Ag", "Ag", "Ag", "Ag", "Ag", "Ag", "Ag", "Ag", "Ag", "Ag", "Ag", "Ag", "Ag", "Ag", "Ag", "Ag", "Ag", "Ag"], "positions_angstrom": [[1.643, -8.178, 5.619], [0.242, -3.622, 5.619], [3.045, -12.734, 5.619], [-0.292, -9.521, 5.5], [-1.694, -4.965, 5.5], [6.411, -4.965, 5.5], [-3.627, -8.515, 6.242], [4.478, -8.515, 6.242], [3.077, -3.959, 6.242], [-1.061, -6.675, 6.922], [7.044, -6.675, 6.922], [0.34, -11.23, 6.922], [1.32, -5.803, 6.799], [-0.082, -1.247, 6.799], [2.721, -10.358, 6.799], [5.961, -10.603, 7.307], [4.559, -6.047, 7.307], [-2.145, -10.603, 7.307], [0.306, -8.611, 8.021], [-1.096, -4.055, 8.021], [7.01, -4.055, 8.021], [4.19, -12.428, 7.916], [2.788, -7.872, 7.916], [1.387, -3.316, 7.916], [-2.238, -8.169, 8.404], [5.867, -8.169, 8.404], [4.466, -3.614, 8.404], [4.122, -9.892, 9.058], [2.72, -5.336, 9.058], [1.318, -0.78, 9.058], [0.293, -6.053, 9.158], [8.398, -6.053, 9.158], [1.695, -10.609, 9.158], [-2.153, -5.642, 9.733], [5.953, -5.642, 9.733], [-0.751, -10.197, 9.733], [1.706, -8.262, 10.234], [0.304, -3.706, 10.234], [3.107, -12.818, 10.234], [-3.931, -7.443, 10.262], [4.174, -7.443, 10.262], [2.772, -2.887, 10.262], [-0.767, -7.718, 10.861], [7.334, -7.722, 10.838], [5.927, -3.156, 10.865], [1.691, -5.713, 11.47], [0.289, -1.156, 11.438], [3.081, -10.258, 11.453], [5.583, -9.55, 11.448], [4.185, -4.991, 11.487], [-2.512, -9.558, 11.469], [-0.802, -5.232, 11.984], [7.28, -5.222, 11.948], [0.584, -9.764, 11.998], [-2.572, -6.952, 12.519], [5.524, -6.962, 12.521], [4.128, -2.411, 12.584], [4.49, -12.248, 12.558], [3.082, -7.695, 12.618], [1.708, -3.16, 12.608], [0.658, -7.256, 13.365], [-0.744, -2.764, 13.192], [2.021, -11.812, 13.306], [4.531, -9.864, 13.827], [3.129, -5.33, 13.909], [-3.593, -9.902, 13.807], [-1.194, -9.044, 13.76], [-2.577, -4.515, 13.734], [5.546, -4.525, 13.773], [0.652, -4.75, 14.386], [8.738, -4.773, 14.203], [2.051, -9.342, 14.34], [-3.572, -7.411, 14.766], [4.586, -7.385, 14.808], [3.062, -2.82, 14.868], [-1.21, -6.485, 14.938], [7.009, -6.579, 14.775], [0.191, -11.038, 14.938], [2.069, -6.905, 15.485], [0.445, -2.266, 15.304], [3.496, -11.478, 15.266], [0.06, -18.769, 16.832], [4.15, -13.44, 17.081], [6.977, -12.0, 17.283], [2.744, -17.352, 16.749], [5.646, -15.921, 17.472], [8.134, -14.485, 16.991], [10.713, -13.151, 17.198], [4.265, -19.692, 17.154], [6.854, -18.438, 17.114], [9.38, -17.038, 17.045], [2.45, -11.01, 17.348], [8.166, -20.903, 17.451], [1.286, -14.873, 17.1], [3.341, -9.143, 19.312], [2.025, -12.994, 19.217], [4.78, -11.513, 19.158], [0.787, -16.835, 19.168], [3.392, -15.418, 19.158], [6.172, -13.93, 19.27], [8.835, -12.58, 19.272], [2.176, -19.186, 19.204], [4.774, -17.858, 19.275], [7.572, -16.463, 19.285], [10.091, -15.066, 19.284], [6.157, -20.295, 19.306], [8.917, -18.89, 19.254], [0.1, -18.729, 21.298], [4.094, -13.472, 21.298], [6.78, -12.07, 21.298], [2.786, -17.327, 21.298], [5.472, -15.925, 21.298], [8.158, -14.523, 21.298], [10.845, -13.122, 21.298], [4.164, -19.78, 21.298], [6.85, -18.378, 21.298], [9.537, -16.977, 21.298], [2.716, -11.019, 21.298], [8.229, -20.832, 21.298], [1.408, -14.874, 21.298], [3.37, -9.091, 23.336], [2.062, -12.946, 23.336], [4.748, -11.544, 23.336], [0.754, -16.801, 23.336], [3.44, -15.4, 23.336], [6.126, -13.998, 23.336], [8.812, -12.596, 23.336], [2.132, -19.254, 23.336], [4.818, -17.853, 23.336], [7.504, -16.451, 23.336], [10.191, -15.049, 23.336], [6.196, -20.306, 23.336], [8.883, -18.904, 23.336]]}, "structure_relaxed_by_DFT": {"cell_angstrom": [[-5.302, -9.112, 0.0], [9.507, -4.556, 0.0], [0.0, 0.0, 28.836]], "elements": ["Si", "Si", "Si", "Si", "Si", "Si", "Si", "Si", "Si", "Si", "Si", "Si", "Ta", "Ta", "Ta", "Ta", "Ta", "Ta", "Ta", "Ta", "Ta", "Si", "Si", "Si", "Si", "Si", "Si", "Si", "Si", "Si", "Si", "Si", "Si", "Si", "Si", "Si", "Si", "Si", "Si", "Ta", "Ta", "Ta", "Ta", "Ta", "Ta", "Ta", "Ta", "Ta", "Si", "Si", "Si", "Si", "Si", "Si", "Si", "Si", "Si", "Si", "Si", "Si", "Si", "Si", "Si", "Si", "Si", "Si", "Ta", "Ta", "Ta", "Ta", "Ta", "Ta", "Ta", "Ta", "Ta", "Si", "Si", "Si", "Si", "Si", "Si", "Ag", "Ag", "Ag", "Ag", "Ag", "Ag", "Ag", "Ag", "Ag", "Ag", "Ag", "Ag", "Ag", "Ag", "Ag", "Ag", "Ag", "Ag", "Ag", "Ag", "Ag", "Ag", "Ag", "Ag", "Ag", "Ag", "Ag", "Ag", "Ag", "Ag", "Ag", "Ag", "Ag", "Ag", "Ag", "Ag", "Ag", "Ag", "Ag", "Ag", "Ag", "Ag", "Ag", "Ag", "Ag", "Ag", "Ag", "Ag", "Ag", "Ag", "Ag", "Ag"], "positions_angstrom": [[1.643, -8.178, 5.619], [0.242, -3.622, 5.619], [3.045, -12.734, 5.619], [-0.292, -9.521, 5.5], [-1.694, -4.965, 5.5], [6.411, -4.965, 5.5], [-3.627, -8.515, 6.242], [4.478, -8.515, 6.242], [3.077, -3.959, 6.242], [-1.061, -6.675, 6.922], [7.044, -6.675, 6.922], [0.34, -11.23, 6.922], [1.32, -5.803, 6.799], [-0.082, -1.247, 6.799], [2.721, -10.358, 6.799], [5.961, -10.603, 7.307], [4.559, -6.047, 7.307], [-2.145, -10.603, 7.307], [0.306, -8.611, 8.021], [-1.096, -4.055, 8.021], [7.01, -4.055, 8.021], [4.19, -12.428, 7.916], [2.788, -7.872, 7.916], [1.387, -3.316, 7.916], [-2.238, -8.169, 8.404], [5.867, -8.169, 8.404], [4.466, -3.614, 8.404], [4.122, -9.892, 9.058], [2.72, -5.336, 9.058], [1.318, -0.78, 9.058], [0.293, -6.053, 9.158], [8.398, -6.053, 9.158], [1.695, -10.609, 9.158], [-2.153, -5.642, 9.733], [5.953, -5.642, 9.733], [-0.751, -10.197, 9.733], [1.706, -8.262, 10.234], [0.304, -3.706, 10.234], [3.107, -12.818, 10.234], [-3.931, -7.443, 10.262], [4.174, -7.443, 10.262], [2.772, -2.887, 10.262], [-0.762, -7.716, 10.861], [7.335, -7.721, 10.84], [5.93, -3.159, 10.859], [1.694, -5.712, 11.494], [0.293, -1.16, 11.464], [3.088, -10.259, 11.483], [5.596, -9.552, 11.486], [4.193, -4.992, 11.498], [-2.505, -9.552, 11.483], [-0.815, -5.235, 11.976], [7.278, -5.223, 11.948], [0.582, -9.771, 11.985], [-2.568, -6.952, 12.53], [5.537, -6.951, 12.524], [4.142, -2.397, 12.57], [4.508, -12.261, 12.591], [3.108, -7.706, 12.64], [1.716, -3.17, 12.63], [0.674, -7.278, 13.374], [-0.742, -2.778, 13.223], [2.047, -11.846, 13.316], [4.558, -9.887, 13.876], [3.14, -5.352, 13.894], [-3.559, -9.917, 13.82], [-1.159, -9.052, 13.765], [-2.557, -4.513, 13.765], [5.551, -4.512, 13.772], [0.65, -4.777, 14.371], [8.762, -4.801, 14.206], [2.074, -9.353, 14.325], [-3.552, -7.449, 14.812], [4.613, -7.392, 14.836], [3.124, -2.832, 14.871], [-1.204, -6.502, 14.937], [7.014, -6.566, 14.792], [0.234, -11.034, 14.944], [2.084, -6.906, 15.486], [0.518, -2.299, 15.275], [3.491, -11.514, 15.277], [0.183, -18.71, 16.845], [4.22, -13.403, 17.054], [6.974, -12.009, 17.316], [2.86, -17.286, 16.817], [5.652, -15.904, 17.446], [8.114, -14.488, 16.95], [10.682, -13.177, 17.139], [4.262, -19.715, 17.131], [6.839, -18.43, 17.081], [9.37, -17.057, 17.014], [2.464, -11.007, 17.338], [8.161, -20.89, 17.446], [1.338, -14.848, 17.103], [3.329, -9.137, 19.264], [2.032, -12.986, 19.179], [4.784, -11.493, 19.123], [0.795, -16.828, 19.126], [3.403, -15.402, 19.116], [6.169, -13.932, 19.238], [8.858, -12.581, 19.233], [2.197, -19.174, 19.17], [4.77, -17.854, 19.217], [7.578, -16.463, 19.227], [10.085, -15.068, 19.223], [6.138, -20.297, 19.254], [8.913, -18.887, 19.205], [0.096, -18.725, 21.212], [4.091, -13.468, 21.212], [6.777, -12.066, 21.212], [2.783, -17.323, 21.212], [5.469, -15.922, 21.212], [8.155, -14.52, 21.212], [10.841, -13.118, 21.212], [4.161, -19.776, 21.212], [6.847, -18.375, 21.212], [9.533, -16.973, 21.212], [2.712, -11.015, 21.212], [8.225, -20.828, 21.212], [1.404, -14.87, 21.212], [3.366, -9.088, 23.249], [2.058, -12.943, 23.249], [4.745, -11.541, 23.249], [0.75, -16.798, 23.249], [3.437, -15.396, 23.249], [6.123, -13.994, 23.249], [8.809, -12.592, 23.249], [2.129, -19.251, 23.249], [4.815, -17.849, 23.249], [7.501, -16.447, 23.249], [10.187, -15.045, 23.249], [6.193, -20.302, 23.249], [8.879, -18.9, 23.249]]}, "run_times": ["search of a film's placings with PET-MAD (133 atoms): 105 s on 16 vCPUs (AMD EPYC).", "r²SCAN+rVV10 relaxation of a slab, 5 runs (52 to 133 atoms): 42 to 502 s each on 16 vCPUs (AMD EPYC, Intel Xeon)."]}